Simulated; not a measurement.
{"formula": "CdZnSe2", "space_group": "P3m1", "property": "point defect", "of": {"defect": "Li on Zn's site"}, "method": {"name": "r²SCAN+rVV10 supercell at one k-point, searched from several starting structures in PBEsol, corrected for its size, and set against HSE06's band edges", "program": "VASP 6.6.1, with our DFT code for the band edges and the permittivity, and pydefect 0.10.1 for the correction", "known_error": "Twenty-four acceptors' levels were 0.26 eV from measured ones on average, and mostly too deep; formation energies were 0.5 eV off for Schottky and Frenkel pairs, nearly all in halides, and a like calculation of neutral oxygen vacancies was 0.8 eV off."}, "notes": ["Charges from +1 to −1 were calculated, in a supercell of 48 atoms whose images lie 10.7 Å apart. There, at one mean-value k-point, away from Γ, VASP relaxed nine defect structures with PBEsol, and then, with r²SCAN+rVV10, the best at each charge that the defect held. A relaxation stops, often at its first step in the second functional, once it is predicted to gain under 4 meV more in the first or 8 meV in the second, and that gain is counted. One that runs out of steps may have up to 50 meV left. The size correction (after Kumagai and Oba) uses a static permittivity of 9.5 to 9.7 by axis.", "Only the nearest neighbours are listed, so longer bonds may be left out.", "The remaining notes are on the crystal's structure and ground state.", "The gap in r²SCAN+rVV10 is typically 20 to 30% too narrow, by our tests."], "caution": "Some of these results are doubtful; see the notes after them.", "structure": {"cell": {"a": 4.13, "c": 6.857}, "sites": [["Cd", "1a", 0, 0, 0], ["Zn", "1b", "1/3", "2/3", 0.492], ["Se", "1a", 0, 0, 0.3836], ["Se", "1b", "1/3", "2/3", 0.8476]], "relaxed_in": "r²SCAN+rVV10", "starting_structure": "a calculated one from the Open Quantum Materials Database"}, "values": {"host_band_gap_eV": 1.76, "stable_charges": [0, -1], "transition_levels": [{"charges": "0/-1", "above_valence_band_eV": 0.11, "below_conduction_band_eV": 1.65, "kind": "shallow acceptor"}], "formation_energy_with_fermi_level_at_valence_band_top_eV": {"0": 0.74, "-1": 0.85}, "formation_energy_with_fermi_level_in_mid_gap_eV": -0.03, "growth_for_these_energies": {"favours_the_defect": "most", "chemical_potentials_from_elements_at_0_K_eV": {"Li": -2.13, "Zn": -1.66}, "in_equilibrium_with": ["the phases into which the crystal would decompose, in its place", "elemental Se", "solid ZnSe from the Materials Project", "solid Li₂Se from the Materials Project"]}}, "ground_state": {"method": "r²SCAN+rVV10", "program": "our DFT code", "energy_above_hull_meV_per_atom": 29, "magnetic_order": "none"}, "notes_on_the_results": {"notes": ["Aligned by the mean electrostatic potential, HSE06's valence-band top lies 0.29 eV below r²SCAN+rVV10's, and its conduction-band bottom 0.26 eV above r²SCAN+rVV10's, whose gap is 1.21 eV with the supercell's settings. Unless it is said below, a deep level stays put while those edges move, so its depth changes by that edge's shift.", "The level (0/−1) is shallow: no deeper state of its hole was found by a search that began in PBEsol, and a hydrogen-like model with a calculated band mass of 0.74 free-electron masses binds it by roughly 0.11 eV.", "At a charge of −1, it has 4 Se at 2.47 to 2.57 Å, where Zn had 4 Se at 2.44 to 2.50 Å.", "These energies put the crystal 29 meV per atom above its competing phases of other formulas, which is within the functional's error, so it is taken as level with them, which narrows the chemical potentials' range or fixes them.", "With the Fermi level at the valence-band top, the formation energy is 1.68 eV at a charge of +1. By these runs that charge is never stable, and in a larger cell the defect may not keep it.", "With the Fermi level less than 0.91 eV below the conduction-band bottom its energy is below zero, so it would form until it had pushed the Fermi level back.", "The remaining notes are on the crystal's structure and ground state.", "Another structure of this formula, one built by analogy in space group I-42d, lies 25 meV per atom below the crystal."]}, "run_times": {"this_property": ["Our DFT code, r²SCAN single point, 2 runs (4 atoms): 5 s (144 k-points) and 8 s (450 k-points) on 4 vCPUs (AMD EPYC).", "Our DFT code, r²SCAN single point with band energies, 2 runs (4 atoms, 144 k-points): 7 s (bands at 4 k-points) and 10 s (bands at 82 k-points) on 4 vCPUs (AMD EPYC).", "Our DFT code, HSE06 single point (4 atoms, 196 k-points): 22 s on 16 vCPUs (Intel Xeon).", "Our DFT code, r²SCAN single point with band energies (4 atoms, 240 k-points, bands at 4 k-points): 9 s on 4 vCPUs (Intel Xeon).", "Our DFT code, r²SCAN DFPT Γ-point phonons, permittivity and Born charges with their ground state (4 atoms, 288 k-points, 648-point k-mesh for the density and further k-points of its own for the field's response): 41 s on 16 vCPUs (Intel Xeon).", "pydefect, finite-size charge corrections, 8 runs: 2 s each on 4 vCPUs (Intel Xeon), summing to 16 s.", "Its runs, timed or not, include those on the perfect crystal, and any on an element, but not those behind its hull of competing phases."]}}